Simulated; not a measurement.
{"step": "Al(C2H5)(EtCp)* → Al(EtCp)* + C2H5*", "abbreviations": {"EtCp": "ethylcyclopentadienyl, C7H9"}, "face": "IrAl(110)", "about": "Part of a network of reactions for the thermal atomic layer deposition of IrAl on itself. The slab was cut from the crystal at rev-vdW-DF2's lattice (a = 3.006 Å), and is 6.5 Å thick, with its lowest 50% of atoms held and Al and Ir outermost. In rev-vdW-DF2 it had the lowest surface energy, by only 1 to 3%, of 8 endings of 5 low-index faces that aren't polar, each in its smallest cell, at chemical potentials midway between those of the film's equilibria with its two neighbouring solids. In rev-vdW-DF2's tests of this slab with Cl, CO and an adatom, a finer k-mesh than the energies' moved an energy of adsorption by up to 0.04 eV (2.2%), a wider cell (where the site was the same) by 0.02 eV (1.0%), and more held layers by 0.08 eV (4.1%), where the percentages are of those energies' mean size.", "method": "Plane-wave PAW DFT in our DFT code. rev-vdW-DF2 made the structures and vibrations, from starts that learned potentials proposed, and r²SCAN+rVV10, optB88-vdW and RPBE are single points on those structures. optB88-vdW is close kin to rev-vdW-DF2, so their agreement shows little, and RPBE has no dispersion, so it binds large fragments too weakly. A star marks what is adsorbed. Each fragment is alone in its cell on a clean face, where a film that grows is crowded and rough. Energies are electronic, with no zero-point energy unless they say so. The slab is Al56Ir56, with its lowest 56 atoms held, in a cell of 1.79 nm² by 25 Å, with a dipole correction. Its k-mesh is 2×2 shifted for structures and 2×2 shifted for energies, which are extrapolated from a Gaussian smearing of 0.2 eV. Each energy had a search for lower electronic states. rev-vdW-DF2's also tested for a magnet, and the other methods have spin only where it found one. Wavenumbers are with the slab held still, so by the reduced mass the stretch of a bond to one of its atoms is too low, by up to about half where that atom is much the lighter. Reactants and products are each at their lowest found, and apart, from runs that aren't among those timed here. Atoms count as bonded within 1.22 times the sum of their covalent radii plus 0.1 Å, and hollows of different stacking aren't told apart.", "search": "The learned potential PET-MAD began 18 scans and 40 guesses with the bonds half made, and refined the lowest, which it also tried at 24 other places. Another learned potential climbed from 32 copies of the lowest tops. DFT tried 3 of the lowest paths, and a lower one may exist. Moves between sites and conformers are taken to be faster than the step. One calculator jumped between all these structures, which is the likely cause of any warning on its trajectory's energy.", "known_errors": ["Against 15 barriers of small molecules on Ru, Rh, Ir and NiAl, derived from measurements (three are those of functionals that match molecular beams, one of them RPBE), the mean absolute error was 0.41 eV (46% of the mean size) in rev-vdW-DF2, 0.50 (55%) in r²SCAN+rVV10, 0.35 (39%) in optB88-vdW and 0.16 (18%) in RPBE. On average rev-vdW-DF2 put the 7 from the gas 0.56 eV (77%) too low, the 5 splittings on the surface 0.29 eV (31%) too low and the 3 recombinations 0.28 eV (22%) too high. In rev-vdW-DF2, 29 differences between them of over 0.2 eV (0.87 on average) were 58% off, and 86% had the right sign. So rev-vdW-DF2 missed our pass mark (0.2 eV and 25%, with differences under 50% off and 85% right in sign). RPBE met it. Trends between faces are barely tested. No measured case had a halogen, a precursor or a large ligand, or was on Mo or a silicide.", "In all 26 whole reactions that were checked against tabulated enthalpies (of metal halides, carbonyls and RuO₄), all four methods put the way from the gaseous precursor to the film too far uphill, by a mean 1.6 to 1.9 eV a molecule (47% to 57% of the mean size). Their spread doesn't show this error, and how it's shared among the steps is unknown.", "A random 162 steps were searched again on PET-MAD alone, about three times as hard and from another seed. In rev-vdW-DF2 its top was over 0.1 eV lower (about 14% of a typical barrier) in 24, and that much higher in 11. Only 10 of the lower ones were converged saddles that lead to the products, and those were at most 0.5 eV lower.", "As a test of the program alone, VASP made r²SCAN+rVV10 single points on the same structures for 1099 steps of smaller fragments without spin. Its barriers differed from our DFT code's by a mean 0.004 eV (0.6% of their mean size), and by at most 0.03."], "outcome": "In DFT a rough band between a minimum of the reactants and one of the products showed no saddle above both, so the top is the highest minimum on it.", "top_above_the_reactants_eV": {"rev-vdW-DF2": 1.1, "r²SCAN+rVV10": 1.23, "optB88-vdW": 0.91, "RPBE": 0.83, "range": "0.40 eV, 39% of their mean size (0.32 eV without RPBE)"}, "reaction_energy_eV": {"rev-vdW-DF2": 0.22, "r²SCAN+rVV10": 0.33, "optB88-vdW": 0.05, "RPBE": -0.32, "range": "0.65 eV, 283% of their mean size (0.28 eV without RPBE)", "signs": "differ, but only by RPBE's"}, "rates": {"about": "By transition-state theory, at kT/h over the highest in free energy of the top and the two sides, with no tunnelling, diffusion or count of equivalent paths. Where two fragments meet, a constant is per site, and is to be multiplied by both coverages. The adsorbate's atoms vibrate harmonically on a rigid slab, with imaginary modes and those under 50 cm⁻¹ raised to that, which understates the entropy of what is loosely bound.", "°C": [200, 300, 400], "forward": {"rev-vdW-DF2_zero_point_change_to_the_top_eV": -0.01, "rev-vdW-DF2_prefactor_over_the_top_at_300_°C_per_s": "1.8e+14", "log10_rate_constant_per_s": {"rev-vdW-DF2": [2.5, 4.7, 6.2], "r²SCAN+rVV10": [1.1, 3.5, 5.2], "optB88-vdW": [4.5, 6.3, 7.6], "RPBE": [5.4, 7.0, 8.2], "range": [4.3, 3.5, 3.0], "range_without_RPBE": [3.4, 2.8, 2.4]}}, "backward": {"rev-vdW-DF2_zero_point_change_to_the_top_eV": -0.05, "rev-vdW-DF2_prefactor_over_the_top_at_300_°C_per_s": "3.5e+12", "log10_rate_constant_per_s": {"rev-vdW-DF2": [3.6, 5.3, 6.4], "r²SCAN+rVV10": [3.3, 5.0, 6.2], "optB88-vdW": [3.8, 5.4, 6.5], "RPBE": [0.7, 2.8, 4.3], "range": [3.1, 2.6, 2.2], "range_without_RPBE": [0.5, 0.4, 0.3]}}}, "in_rev-vdW-DF2": {"apart": {"Al(C2H5)(EtCp)*": "Al to 2 Al and 2 Ir; C to 1 Ir (×4); C to 1 Al", "Al(EtCp)*": "Al to 2 Al and 2 Ir", "C2H5*": "C to 1 Ir"}, "along_the_path": {"before": {"eV_against_the_top_on_the_structures_mesh": 0.0, "parting_Al1–C2_Å": 2.58, "bonded": "Al to 2 Al and 2 Ir; C to 1 Ir"}, "top": {"eV_against_the_top_on_the_structures_mesh": 0.0, "parting_Al1–C2_Å": 2.58, "bonded": "Al to 2 Al and 2 Ir; C to 1 Ir"}, "after": {"eV_against_the_top_on_the_structures_mesh": -0.83, "parting_Al1–C2_Å": 4.53, "bonded": "Al to 2 Al and 2 Ir; C to 1 Ir"}}, "at_the_top": {"bonds_to_the_slab_Å": {"Al1–Ir(s)": [2.38, 2.65], "Al1–Al(s)": [2.81, 3.16], "C2–Ir(s)": [2.23]}, "own_bonds_Å": {"C2–C5": 1.53, "C9–C13": 1.52, "C13–C16": 1.5, "Al1–C17": 2.16, "C16–C17": 1.42, "Al1–C19": 2.12, "C17–C19": 1.47, "C19–C21": 1.42, "C16–C23": 1.42, "C21–C23": 1.4}, "bader_charge_e": 0.87, "bader_charges_e": {"Al1": 1.95, "C2": -0.22, "C5": 0.03, "C9": 0.02, "C13": 0.04, "C16": -0.06, "C17": -0.38, "C19": -0.41, "C21": -0.06, "C23": -0.07}, "work_function_eV": {"clean": 5.18, "with_it": 4.58}, "d_band_centre_of_the_bonded_atoms_when_clean_eV": -1.7, "largest_move_of_a_slab_atom_Å": 0.29, "wavenumbers_cm-1": "26 40 48 82 86 101 114 129 135 179 210 213 230 239 247 293 313 406 417 488 572 608 609 656 744 748 775 802 833 882 903 930 945 976 987 1006 1043 1046 1055 1059 1191 1194 1199 1204 1233 1289 1345 1346 1348 1361 1382 1413 1423 1432 1435 1440 1448 1473 2669 2774 2806 2889 2904 2937 2946 2975 2989 3003 3103 3109 3133 3138", "structure_Å": "Al1 0.00 0.00 1.89; C2 -2.50 -0.58 2.10; H3 -1.93 0.12 2.76; H4 -3.45 0.00 2.07; C5 -2.78 -1.86 2.89; H6 -3.07 -1.63 3.94; H7 -3.61 -2.41 2.42; H8 -1.92 -2.55 2.92; C9 1.67 -3.71 3.47; H10 1.20 -3.73 4.47; H11 2.26 -4.63 3.36; H12 0.86 -3.75 2.71; C13 2.54 -2.48 3.28; H14 3.43 -2.53 3.94; H15 2.97 -2.50 2.24; C16 1.87 -1.16 3.50; C17 0.49 -0.95 3.77; H18 -0.23 -1.71 4.04; C19 0.29 0.50 3.93; H20 -0.58 0.97 4.38; C21 1.57 1.10 3.74; H22 1.76 2.18 3.74; C23 2.51 0.10 3.47; H24 3.56 0.26 3.24; Al(s) -1.67 1.82 -0.08; Al(s) 0.83 -1.78 -0.12; Ir(s) -1.68 -0.90 0.05; Ir(s) 0.78 0.90 -0.17"}}, "notes": ["Whatever has over nine atoms other than H is in a wider cell than the rest. Each energy is taken against its own cell's clean slab."], "doubts": ["Some of these results are doubtful; see the notes after them."], "notes_on_the_results": {"doubts": ["Al(C2H5)(EtCp)* has a ring that lies on the slab, and holds its Al by only one carbon, so it's well on the way to splitting."]}, "run_times": ["a search for a fragment's poses with the learned potential PET-MAD (136 atoms): 1,511 s on 16 vCPUs (AMD EPYC).", "a search for a step's saddles with the learned potential PET-MAD (136 atoms): 3,879 s on 16 vCPUs (Intel Xeon).", "rev-vdW-DF2 search for a saddle and its ends in our DFT code, with the learned potential PET-MAD choosing the steps, 2 runs (136 atoms): 1,072 to 5,075 s each on 16 vCPUs (AMD EPYC).", "rev-vdW-DF2 relaxation of a slab in our DFT code (112 atoms): 81 s on 16 vCPUs (AMD EPYC).", "rev-vdW-DF2 single point on a slab in our DFT code, with a search for lower electronic states, 3 runs (112 to 136 atoms): 57 to 543 s each on 16 vCPUs (AMD EPYC).", "r²SCAN+rVV10 single point on a slab in our DFT code, with a search for lower electronic states, 2 runs (112 to 136 atoms): 172 to 245 s each on 16 vCPUs (AMD EPYC).", "optB88-vdW single point on a slab in our DFT code, with a search for lower electronic states, 2 runs (112 to 136 atoms): 50 to 75 s each on 16 vCPUs (AMD EPYC).", "RPBE single point on a slab in our DFT code, with a search for lower electronic states, 2 runs (112 to 136 atoms): 48 to 50 s each on 16 vCPUs (AMD EPYC).", "searches for saddles and their ends with a learned potential, and not DFT (136 atoms): 20 s on one shared H100.", "rev-vdW-DF2 force constants of an adsorbate by finite differences in our DFT code, 4 runs (136 atoms): 837 to 3,437 s each on 16 vCPUs (AMD EPYC, Intel Xeon)."]}